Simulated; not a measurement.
{"formula": "CaIrGe", "space_group": "Pnma", "property": "optical response and colour of a metal", "method": {"name": "r²SCAN", "program": "dft", "known_error": "In our tests on 21 metals, its reflectance near 633 nm missed the measured one by 4 percentage points in the median, but by 19 to 28 in copper, TiN and AuAl₂, and in an earlier test by 38 in VN."}, "notes": ["The spectrum is that of independent particles, without local fields or spin–orbit coupling. The free electrons' damping isn't calculated, but taken as 0.1 eV. The transitions between bands are smeared by 0.1 eV, and their lifetimes, which would smooth peaks and dips, are left out.", "A reflectance is a flat surface's at normal incidence, and the colour is that of its mirror reflection in daylight. They and ε are means over polarisations. The film is free-standing and has that mean ε, and the sunlight is AM1.5G. The sphere is far smaller than the wavelength, and a value for a range is a mean over photon energy.", "The lowest plasmon is taken as the first energy at which ε₁ rises through zero with an ε₂ under 2, or under 5 if that zero is sharp. The strongest peak of energy loss can lie far higher. Over 8 eV ε₁ often grazes zero, so the plasmon can be many eV wide, and another zero could have counted. Its energy hasn't been tested against measurement."], "structure": {"cell": {"a": 7.209, "b": 4.339, "c": 7.206}, "sites": [["Ca", "4c", 0.0029, 0.25, 0.1801], ["Ir", "4c", 0.349, 0.25, 0.9311], ["Ge", "4c", 0.1949, 0.25, 0.6109]], "relaxed_in": "r²SCAN", "starting_structure": "a calculated one from the Alexandria database"}, "values": {"unscreened_plasma_energy_of_free_electrons_eV": 3.58, "least_unscreened_plasma_energy_over_polarisations_eV": 2.47, "polarisation_of_plasmon_and_onset": "along b", "lowest_plasmon_eV": 16.36, "interband_onset_eV": null, "reflectance_percent": {"450 nm": 38, "550 nm": 47, "633 nm": 47, "650 nm": 47}, "permittivity_at_633_nm": {"ε1": 1.9, "ε2": 15}, "interband_ε2": {"0.5 eV": 44, "0.75 eV": 25, "1 eV": 22, "1.25 eV": 20, "1.5 eV": 18, "2 eV": 15, "3 eV": 9.9, "5 eV": 6.6}, "colour_CIELAB": {"L*": 73, "a*": 0, "b*": 8, "C*": 8}, "sunlight_absorbed_by_an_opaque_piece_percent": 50, "daylight_through_a_10_nm_film_percent": 34, "width_of_hyperbolic_range_eV": 0.0, "absorption_of_a_small_sphere_in_water_um2_per_um3": {"400 to 700 nm": 18, "700 to 1350 nm": 6.9}, "mean_interband_ε2_from_800_to_2500_nm": 24}, "ground_state": {"method": "r²SCAN", "program": "dft", "energy_above_hull_meV_per_atom": 26, "magnetic_order": "none"}, "notes_on_the_results": {"notes": ["The free electrons' plasma energy is 3.58 eV (2.5 along a, 4.3 along b and 3.7 along c). The plasmon is given for light polarised along b, where the crystal conducts best. That polarisation's ε₁ first rises through zero at 1.58 eV, but with an ε₂ of 14 that is too damped to count as a plasmon. The lowest zero that is sharp, or has little loss, is the plasmon at 16.36 eV.", "For light polarised along b, the ε₂ of the transitions between bands is already over 1 at 0.3 eV, the lowest energy that is looked at, so no onset is given. A clear window, in which it stays under 1 just above the plasmon, is looked for only where the plasmon lies under 5 eV.", "At 633 nm, by axis, ε is 2.3 + 12i along a, 3.9 + 16i along b and −0.55 + 17i along c. Depending on the polarisation, it reflects 43% along a, 47% along b and 52% along c, a contrast of 9 points.", "The absorption of a small sphere of it in water has no strong, clear peak between 0.5 and 5 eV, but rises to 58 μm² per μm³ by 5 eV. The sphere's plasmon needs ε₁ near −3.5 and a small ε₂.", "From 0.55 eV to 2.73 eV, ε₁ is negative for one polarisation and positive for another, and that is the widest of several such stretches. But to count as hyperbolic it has to be larger in size than ε₂ in both, and no such range is 0.05 eV wide. Within that stretch it comes nearest at 0.80 eV, where ε is 11 + 13i along a, −11 + 33i along b and −25 + 30i along c."]}, "run_times": {"this_property": ["r²SCAN single point with independent-particle optics (12 atoms, 250 k-points, 190 bands, k·p interpolation between the k-points): 3.1 min on 4 vCPUs (AMD EPYC)."]}}